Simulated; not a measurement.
{"formula": "CaAlF5", "space_group": "C2/c", "property": "point defect", "of": {"defect": "Al on Ca's site"}, "method": {"name": "HSE06 supercell at one k-point, with the atoms held where r²SCAN left them after a search in PBEsol, and corrected for its size", "program": "VASP 6.6.1, with our DFT code for the band gap and the permittivities, and pydefect 0.10.1 for the correction", "known_error": "This sort of defect wasn't checked systematically, but donors' levels deeper than 0.1 eV were 0.3 eV from measured ones on average, and anion vacancies' 0.5 eV."}, "notes": ["Charges from +1 to −1 were calculated, in a supercell of 70 atoms whose images lie 9.7 Å apart. There, at one mean-value k-point, away from Γ, VASP relaxed eleven defect structures with PBEsol, and then, with r²SCAN, the best at each charge that the defect held. A relaxation stops, often at its first step in the second functional, once it is predicted to gain under 4 meV more in the first or 8 meV in the second, and that gain is counted. One that runs out of steps may have up to 50 meV left. The size correction (after Kumagai and Oba) uses a static permittivity of 4.4 to 6.6 by axis.", "Only the nearest neighbours are listed, so longer bonds may be left out.", "The remaining notes are on the crystal's structure and ground state.", "The gap of a halide in r²SCAN is typically 25 to 35% too narrow, by our tests."], "caution": "Some of these results are doubtful; see the notes after them.", "values": {"host_band_gap_eV": 9.63, "stable_charges": [1, -1], "transition_levels": [{"charges": "+1/-1", "above_valence_band_eV": 7.95, "below_conduction_band_eV": 1.68}]}, "structure": {"cell": {"a": 8.722, "b": 6.311, "c": 7.324, "beta": 114.95}, "sites": [["Ca", "4e", 0, 0.4553, 0.25], ["Al", "4a", 0, 0, 0], ["F", "4e", 0, 0.0598, 0.25], ["F", "8f", 0.0123, 0.2836, 0.9725], ["F", "8f", 0.2219, 0.0188, 0.6139]], "relaxed_in": "r²SCAN", "starting_structure": "a measured one from the Crystallography Open Database"}, "ground_state": {"method": "r²SCAN", "program": "our DFT code", "energy_above_hull_meV_per_atom": 5, "magnetic_order": "none"}, "notes_on_the_results": {"notes": ["VASP then ran HSE06 on three of the defect's structures and on the perfect cell, with the atoms held. Those are the states that were stable in r²SCAN or might become so, and the hybrid hasn't tested any other charge. The valence-band top is the perfect cell's highest level, moved by r²SCAN's step from its k-point to the true top, and the gap of 9.6 eV is HSE06's by our DFT code.", "As the Fermi level rises through the gap, the defect's charge goes from +1 to −1. (+1/−1) lies 7.95 eV above the valence-band top and 1.68 eV below the conduction-band bottom. It takes more than one electron at once (negative U), and there the charge 0 lies 0.14 eV higher.", "Counting from the valence-band top, the study from r²SCAN's energies, in the same gap, has (+1/−1) at 8.05 eV.", "At a charge of +1, it has 6 F at 1.84 to 1.88 Å, where Ca had 7 F at 2.21 to 2.50 Å (of which 1 F is now 3.19 Å away), and lies 0.3 Å off the site. At a charge of −1, it has 4 F at 1.98 to 2.25 Å, where Ca had 7 F at 2.21 to 2.50 Å (of which 3 F are now 2.81 to 3.13 Å away).", "HSE06 often makes so wide a gap too narrow, by a few tenths of an eV or, in the widest, by over 2 eV, so levels may lie further from one edge or both than is given, and one just inside the true gap may be missed."]}, "run_times": {"this_property": ["Our DFT code, r²SCAN single point (14 atoms, 60 k-points): 7 s on 4 vCPUs (AMD EPYC).", "Our DFT code, HSE06 single point with band energies (14 atoms, 32 k-points, bands at 2 k-points): 44 s on 16 vCPUs (AMD EPYC).", "Our DFT code, r²SCAN single point with band energies (14 atoms, 100 k-points, bands at 4 k-points): 11 s on 4 vCPUs (AMD EPYC).", "Our DFT code, r²SCAN DFPT Γ-point phonons, permittivity and Born charges with their ground state (14 atoms, 60 k-points, further k-points of its own for the field's response): 19 s on 16 vCPUs (AMD EPYC).", "pydefect, finite-size charge corrections, 12 runs: 2 to 4 s each on 4 vCPUs (AMD EPYC), summing to 30 s.", "Its runs, timed or not, include those on the perfect crystal, and the semilocal search for the defect's structures."]}}